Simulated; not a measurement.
{"formula": "CoSbS", "space_group": "P2_13", "property": "dielectric response", "method": {"name": "r²SCAN perturbation theory, at 0 K", "program": "dft"}, "notes": ["In our tests on crystals that have gaps under 1.5 eV and no Pb or Bi, the electronic permittivity was up to 40% off.", "The indices and the reflectance, at normal incidence, hold well below the gap and above the vibrations, and the polarisability is by Clausius and Mossotti's relation.", "Tensors have x along a and y in the plane of a and b, and a Born tensor is that of the atom at its site's listed position, with a row for each direction of the field.", "The listed frequencies are harmonic, at Γ and transverse, with each degenerate set given once. Stability away from Γ wasn't calculated.", "The static permittivity is for a cell that keeps its shape, so it leaves out any part from a piezoelectric strain.", "The values leave out spin–orbit coupling.", "The remaining notes are on the crystal's structure and ground state.", "A real form can lie above another if it is made at high pressure or temperature. DFT can also misrank two forms, as r²SCAN puts rutile above anatase, and hcp Co above bcc."], "caution": "Some of these results are doubtful; see the notes after them.", "values": {"static_permittivity": 26.7, "electronic_permittivity": 20.7, "ionic_permittivity": 5.97, "refractive_index": 4.55, "principal_refractive_indices": [4.55, 4.55, 4.55], "birefringence": 0.0, "reflectance_below_the_gap": 0.409, "electronic_polarisability_Å3_per_formula_unit": 10.3, "static_permittivity_tensor": [[26.7, 0, 0], [0, 26.7, 0], [0, 0, 26.7]], "electronic_permittivity_tensor": [[20.7, 0, 0], [0, 20.7, 0], [0, 0, 20.7]], "born_charges_e": [{"site": "Co", "mean": -3.43, "tensor": [[-3.43, -0.76, -0.45], [-0.45, -3.43, -0.76], [-0.76, -0.45, -3.43]]}, {"site": "Sb", "mean": 3.57, "tensor": [[3.57, 0.15, 0.36], [0.36, 3.57, 0.15], [0.15, 0.36, 3.57]]}, {"site": "S", "mean": -0.14, "tensor": [[-0.14, 0.5, -0.48], [-0.48, -0.14, 0.5], [0.5, -0.48, -0.14]]}], "infrared_active_frequencies_cm-1": [128, 165, 219, 231, 256, 297, 313, 354], "permittivity_that_each_adds": [0.35, 0.01, 4.37, 0.06, 0.08, 0.06, 1.02, 0.02], "other_optical_frequencies_cm-1": [119, 133, 230, 231, 287, 332], "highest_polar_longitudinal_frequency_cm-1": 355}, "structure": {"cell": {"a": 5.832}, "sites": [["Co", "4a", 0.017, 0.017, 0.017], ["Sb", "4a", 0.3734, 0.3734, 0.3734], ["S", "4a", 0.6216, 0.6216, 0.6216]], "relaxed_in": "r²SCAN", "starting_structure": "a calculated one from the Materials Project"}, "ground_state": {"method": "r²SCAN", "program": "dft", "energy_above_hull_meV_per_atom": 21, "magnetic_order": "none"}, "notes_on_the_results": {"notes": ["The k-mesh may be coarse for the vibrations. It wasn't refined further, since a small error in their forces would change the static permittivity by under 4%.", "The least direct gap is only 1.00 eV in r²SCAN, whose gaps are usually too narrow, so the electronic permittivity and the figures that grow with it may be too large. In our tests r²SCAN's ε∞ was 7% above measurement in GaAs, but 29% in Cu₂O, whose band edge has d states.", "Of the 5.97 that the ions add to the mean permittivity, 4.37 comes from the vibration at 219 cm⁻¹ (kinetic energy 38% Co, 34% Sb and 28% S) and 1.02 from that at 313 cm⁻¹ (56% S and 42% Co). The lowest vibration that adds 0.1 or more is at 128 cm⁻¹ (73% Sb and 18% Co), and adds 0.35. The polar vibrations' mean frequency, weighted by what each adds and taken over inverse squares, is 217 cm⁻¹.", "The lowest optical vibration's kinetic energy is 87% Sb, and the highest one's 85% S.", "The remaining notes are on the crystal's structure and ground state.", "The crystal lies 21 meV per atom above another structure of this formula, a measured one (COD 9004094) in space group Pbca.", "Without spin–orbit coupling, a narrow gap in r²SCAN of a compound of Sb, Te, Hg or Tl can be too wide as well as too narrow."], "on_the_method": {"known_error": "In our tests against measurements, in r²SCAN, electronic permittivities over 5, in transition metals' compounds, were typically 16% too high (12 crystals), and static ones from 20 to 40 were 16% off (20, mostly measured at room temperature)."}}, "run_times": {"this_property": ["r²SCAN DFPT Γ-point phonons, permittivity and Born charges with their ground state (12 atoms, 108 k-points, further k-points of its own for the field's response): 40 s on 16 vCPUs (AMD EPYC)."]}}